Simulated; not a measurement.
{"formula": "Sc5Si3", "space_group": "P6_3/mcm", "property": "relaxed structure and formation energy", "method": {"name": "r²SCAN", "program": "dft", "known_error": "On alloys and other crystals with few anions or none in our tests, it missed measured formation enthalpies by 0.05 eV per atom and volumes by 1.5% on average."}, "notes": ["A learned potential took the relaxation's first steps, and DFT finished it. No distortion of lower symmetry was looked for, except any that an order of spins or orbitals brings, so the crystal may be unstable against one.", "The hull is built from a list of measured and predicted phases of these elements, in the same method. Most of those were relaxed by a learned potential and then loosely by DFT, which in a few left the potential's cell as it was.", "In our tests the cohesive energies of 22 transition metals missed by 0.4 eV per atom on average, and a compound carries its elements' errors in proportion.", "The states at the Fermi level are averaged over about 0.1 eV.", "A label such as Sc1 counts that element's sites, in the structure's order.", "The formation energy is relative to hcp Sc (ferromagnetic in r²SCAN, unlike the real metal; the moments lower it by about 40 meV per atom) and diamond Si.", "The relaxed crystal is itself among the listed phases, one from the Materials Project."], "caution": "Some of these results are doubtful; see the notes after them.", "structure": {"cell": {"a": 7.888, "c": 5.834}, "sites": [["Sc", "4d", "1/3", "2/3", 0], ["Sc", "6g", 0.242, 0, 0.25], ["Si", "6g", 0.6057, 0, 0.25]], "relaxed_in": "r²SCAN", "before_relaxation": {"source": "a calculated one from the Materials Project", "space_group": "P6_3/mcm", "cell": {"a": 7.895, "c": 5.845}, "sites": [["Sc", "4d", "1/3", "2/3", 0], ["Sc", "6g", 0.2415, 0, 0.25], ["Si", "6g", 0.6053, 0, 0.25]]}}, "values": {"formation_energy_eV_per_atom": -0.81, "energy_above_hull_meV_per_atom": 0, "cohesive_energy_eV_per_atom": 5.08, "band_gap_eV": 0.0, "states_at_fermi_level_per_eV_per_atom": 0.6, "unenhanced_sommerfeld_coefficient_mJ_per_K2_per_mol_of_atoms": 1.42, "density_g_per_cm3": 3.27, "volume_Å3_per_atom": 19.64, "magnetic_order": "none", "dimensions_of_bonding": 3, "is_polar": false, "nearest_neighbours_Å": {"Sc–Si": 2.72}, "neighbours": {"Sc1": "6 Si at 2.83 Å and 8 Sc (2 at 2.92 and 6 at 3.38 Å)", "Sc2": "5 Si (2 at 2.72, 1 at 2.87 and 2 at 3.15 Å) and 10 Sc (2 at 3.31, 4 at 3.38 and 4 at 3.49 Å)", "Si": "9 Sc at 2.72 to 3.15 Å"}, "shortest_distances_of_other_pairs_Å": {"Si–Si": 3.36}, "lowest_mixture_of_other_formulas": [{"formula": "Sc3Si2", "space_group": "P4/mbm", "share_of_atoms": 0.938, "formation_energy_eV_per_atom": -0.768, "structure_is_from": "OQMD"}, {"formula": "Sc", "share_of_atoms": 0.062}], "energy_above_that_mixture_meV_per_atom": -90}, "measured": ["Measured: band gap 0 eV (metallic, no gap).", "Measured: density 3.299 g/cm³ (X-ray).", "Measured: formation enthalpy -719.1 kJ/mol (solute-solvent drop calorimetry at 1473 K)."], "notes_on_the_results": {"notes": ["Learned potentials relaxed some other structures of this formula and put them higher, and DFT didn't calculate them, so one may still be lower.", "No lower state came from starting with parallel or opposed spins."]}, "run_times": {"relaxation_and_ground_state": ["r²SCAN single point, 7 runs (16 atoms): from 14 s (150 k-points, light settings) to 96 s (150 k-points, spin-polarised, light settings) on 4 vCPUs, summing to 6.2 min.", "r²SCAN single point, 6 runs: from 18 s (16 atoms, 441 k-points) to 5.0 min (32 atoms, 108 k-points, spin-polarised, light settings) on 16 vCPUs, summing to 11 min.", "r²SCAN relaxation (16 atoms, 175 k-points, 4 steps): 19 s on 16 vCPUs (Intel Xeon).", "r²SCAN single point with band energies (16 atoms, 175 k-points, bands at 92 k-points): 18 s on 16 vCPUs (AMD EPYC).", "Together these used 3.4 vCPU-hours."]}}